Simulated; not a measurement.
{"formula": "La2Pd4GaAs3", "space_group": "P-4m2", "property": "Bader charges", "method": {"name": "r²SCAN, with Bader's analysis of the density", "program": "our DFT code", "known_error": "In our tests on over 100 crystals, our DFT code's and VASP's mean charges of an element differed by 0.01 e in the median, and by about 0.3 e at most, in perchlorates, where our DFT code's match a calculation with all the electrons."}, "notes": ["Sites are numbered by element in the order of the structure's list, and are given only where an element's atoms differ by 0.05 e or more.", "A Bader charge is not an oxidation state: in a salt it's usually smaller, and in an alloy it also counts how the atoms share the space.", "Our own script averages the atoms' charges, and gives any maximum of the density on a bond between two like atoms of a non-metal or metalloid to those atoms.", "Electrons between the atoms, as in an electride, count as an atom's unless the density has a maximum there."], "values": {"mean_charges_e": {"La": 1.63, "Pd": -0.54, "Ga": 0.26, "As": -0.46}, "charges_of_unlike_sites_e": {"Pd1": -0.37, "Pd2": -0.36, "Pd3": -0.71, "As1": -0.38, "As2": -0.5}, "mean_basin_volumes_Å3": {"La": 21.6, "Pd": 19.2, "Ga": 15.7, "As": 19.7}}, "structure": {"cell": {"a": 4.355, "c": 10.289}, "sites": [["La", "2g", 0, 0.5, 0.2447], ["Pd", "1a", 0, 0, 0], ["Pd", "1b", 0.5, 0.5, 0], ["Pd", "2g", 0, 0.5, 0.6254], ["Ga", "1c", 0.5, 0.5, 0.5], ["As", "1d", 0, 0, 0.5], ["As", "2g", 0, 0.5, 0.8658]], "relaxed_in": "r²SCAN", "starting_structure": "a calculated one from the Alexandria database"}, "ground_state": {"method": "r²SCAN", "program": "our DFT code", "energy_above_hull_meV_per_atom": 59, "magnetic_order": "none"}, "run_times": {"this_property": ["Our DFT code, r²SCAN single point with Bader charges (10 atoms, 432 k-points): 49 s on 4 vCPUs (AMD EPYC)."]}}